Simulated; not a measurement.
{"formula": "BaGdAuSe3", "space_group": "Cmcm", "property": "orbital make-up of the electronic states", "method": {"name": "r²SCAN+rVV10, with Löwdin's projections of the states", "program": "our DFT code", "known_error": "In our tests on 61 crystals, our DFT code and VASP agreed within 0.05 eV on a centre and 1 point on a share nine times in ten, but another choice of orbitals often changes a share by 10 to 60% of itself, and typically moves a centre by 0.1 eV, or by 0.3 for an early metal's d and 0.7 for a metal's p."}, "notes": ["Our DFT code projects the states on free atoms' orbitals, made orthogonal by Löwdin's method, and our own script averages over energy, so counts and shares are approximate.", "A shell's centre is the mean energy of the middle 80% of its filled states, over all its element's atoms, and its marks are the means around their 10% and 90% points. Its count includes its share of the bonds, so a formally empty shell has one too.", "r²SCAN puts Gd's filled 4f states about 3 eV too high, and its empty ones too low.", "Energies are from the valence-band top, and states are counted down to −12 eV, or −17 for Ba 5p, Gd 5d and Se 4p. A shell may have gaps between its marks, so its centre is a mean and needn't be a level. Weight in a distant band can pull a mark far out, and the centre too.", "The shares of the highest filled and the lowest empty state are means over any states that are degenerate with them. Those within 0.3 eV can differ, since a flatter band nearby can outweigh that state.", "The rest of the states lies in shells that aren't named, such as most elements' outer s, or in no orbital, as between the atoms. Most metals' empty p shells aren't projected on, so their neighbours' counts and shares take in part of that weight.", "The empty d shell of Ba is projected on for the shares, and not for the counts.", "The d shells of Ba and Gd are wide enough to take in part of the neighbours' states, so their weight in the filled states can be too high.", "The remaining notes are on the crystal's structure and ground state.", "The gap in r²SCAN+rVV10 is typically 20 to 30% too narrow, by our tests.", "r²SCAN+rVV10 can choose the wrong magnetic order, or give one to a crystal that really has none."], "values": {"filled_shells": {"Ba 5p": {"electrons_per_atom": 6.0, "centre_eV": -13.05, "lower_mark_eV": -13.8, "upper_mark_eV": -12.2}, "Gd 5d": {"electrons_per_atom": 1.9, "centre_eV": null, "lower_mark_eV": null, "upper_mark_eV": -1.2}, "Gd 4f": {"electrons_per_atom": 7.1, "centre_eV": -5.06, "lower_mark_eV": -5.1, "upper_mark_eV": -4.9}, "Au 5d": {"electrons_per_atom": 9.6, "centre_eV": -3.87, "lower_mark_eV": -4.9, "upper_mark_eV": -1.3}, "Se 4p": {"electrons_per_atom": 4.9, "centre_eV": -2.57, "lower_mark_eV": -4.8, "upper_mark_eV": -0.8}}, "shares_within_0.3_eV_of_the_valence_band_top_percent": {"Se 4p": 71, "Au 5d": 20, "Ba 5d": 3, "Gd 4f": 3, "Gd 5d": 2, "the rest": 2}, "shares_within_0.3_eV_of_the_conduction_band_bottom_percent": {"Gd 5d": 34, "Gd 4f": 27, "Ba 5d": 23, "Se 4p": 5, "Au 5d": 2, "the rest": 9}, "shares_of_the_highest_filled_state_percent": {"Se 4p": 75, "Au 5d": 18, "Gd 4f": 3, "Ba 5d": 2, "the rest": 1}, "shares_of_the_lowest_empty_state_percent": {"Gd 5d": 51, "Ba 5d": 30, "Au 5d": 6, "Se 4p": 6, "the rest": 8}}, "structure": {"cell": {"a": 4.235, "b": 14.117, "c": 10.712}, "sites": [["Ba", "4c", 0, 0.2484, 0.25], ["Gd", "4a", 0, 0, 0], ["Au", "4c", 0, 0.5356, 0.25], ["Se", "4c", 0, 0.9208, 0.25], ["Se", "8f", 0, 0.3607, 0.5507]], "relaxed_in": "r²SCAN+rVV10", "starting_structure": "a measured one from the Crystallography Open Database"}, "ground_state": {"method": "r²SCAN+rVV10", "program": "our DFT code", "energy_above_hull_meV_per_atom": 3, "magnetic_order": "antiferromagnetic"}, "notes_on_the_results": {"notes": ["Part of Gd 5d lies far down, among the s bands, which pull its lower mark down to −11.4 eV, and can pull its centre too, which comes out at −3.50 eV, so neither is given as a value.", "The highest energy at which Ba 5p holds most of the states is −12.85 eV, with no empty range between that and the next filled states.", "These states are calculated without spin–orbit coupling, which would split Au 5d, Ba 5p, Gd 4f and Se 4p."]}, "run_times": {"this_property": ["Our DFT code, r²SCAN+rVV10 single point with density of states, 2 runs (24 atoms, 36 k-points, 336-point k-mesh for the density of states, spin-polarised): 6.7 to 6.8 min each on 16 vCPUs (AMD EPYC).", "Of these, the runs added for the analysis of the shells (methods run: r²SCAN+rVV10) used 1.8 vCPU-hours.", "Of these, the runs added for the analysis of the band edges (methods run: r²SCAN+rVV10) used 1.8 vCPU-hours.", "A calculation may also rest on runs that weren't added for it."]}}